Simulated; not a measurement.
{"formula": "KLiGaI3", "space_group": "P2_1/m", "property": "Bader charges", "method": {"name": "r²SCAN+rVV10, with Bader's analysis of the density", "program": "our DFT code", "known_error": "In our tests on over 100 crystals, our DFT code's and VASP's mean charges of an element differed by 0.01 e in the median, and by about 0.3 e at most, in perchlorates, where our DFT code's match a calculation with all the electrons."}, "notes": ["Sites are numbered by element in the order of the structure's list, and are given only where an element's atoms differ by 0.05 e or more.", "A Bader charge is not an oxidation state: in a salt it's usually smaller, and in an alloy it also counts how the atoms share the space.", "Our own script averages the atoms' charges, and gives any maximum of the density on a bond between two like atoms of a non-metal or metalloid to those atoms.", "The values leave out spin–orbit coupling.", "The remaining notes are on the crystal's structure and ground state.", "The gap of a halide in r²SCAN+rVV10 is typically 25 to 35% too narrow, by our tests."], "structure": {"cell": {"a": 9.697, "b": 4.625, "c": 10.358, "beta": 103.55}, "sites": [["K", "2e", 0.1839, 0.25, 0.2232], ["Li", "2e", 0.0976, 0.25, 0.6079], ["Ga", "2e", 0.6563, 0.25, 0.1349], ["I", "2e", 0.1005, 0.25, 0.869], ["I", "2e", 0.5661, 0.25, 0.83], ["I", "2e", 0.804, 0.25, 0.4908]], "relaxed_in": "r²SCAN+rVV10", "starting_structure": "a calculated one from the Alexandria database"}, "values": {"mean_charges_e": {"K": 0.84, "Li": 0.89, "Ga": 0.55, "I": -0.76}, "charges_of_unlike_sites_e": {"I1": -0.76, "I2": -0.64, "I3": -0.87}, "mean_basin_volumes_Å3": {"K": 22.8, "Li": 4.1, "Ga": 25.0, "I": 54.3}}, "ground_state": {"method": "r²SCAN+rVV10", "program": "our DFT code", "energy_above_hull_meV_per_atom": 90, "magnetic_order": "none"}, "notes_on_the_results": {"notes": ["The basins leave out 5% of the cell, where the density is under 0.001 electrons per bohr³."]}, "run_times": {"this_property": ["Our DFT code, r²SCAN+rVV10 single point with Bader charges (12 atoms, 80 k-points): 17 s on 16 vCPUs (Intel Xeon)."]}}